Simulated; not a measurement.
{"formula": "LaCoGe3", "space_group": "I4mm", "property": "the elastic constants, and the bulk, shear and Young's moduli, in a hybrid", "method": {"name": "small strains in a hybrid, starting from the crystal as relaxed in PBE0", "program": "dft", "run_in": "PBE0", "as_run": ["The DFT code strained the relaxed crystal in PBE0. Its stresses are corrected for a coarse k-mesh by runs of r²SCAN. r²SCAN has next to no gap there, so a second coarse mesh checks that correction. With unscreened exchange a metal's shear constants may be further off."], "in_general": "The crystal is strained slightly along each independent direction, in the hybrid that relaxed it and its own magnetic order. Each cell's atoms are relaxed on a coarse k-mesh, and r²SCAN's change of stress on a fine one corrects for that, except in a magnetic or correlated insulator, or where a strain nearly closes r²SCAN's gap. The moduli are Hill's means at 0 K. The DFT code relaxes the crystal and each strained cell's atoms, and gives the stresses. Our own scripts combine them and fit the constants.", "caveats": ["Those differ slightly, which adds to the error of any difference between the runs, and can by itself fail a check."]}, "caution": "Some of these results are doubtful; see the notes after them.", "structure": {"cell": {"a": 4.317, "c": 9.808}, "sites": [["La", "2a", 0, 0, 0], ["Co", "2a", 0, 0, 0.333], ["Ge", "2a", 0, 0, 0.5655], ["Ge", "4b", 0, 0.5, 0.2413]], "relaxed_in": "PBE0", "starting_structure": "a measured one from the Crystallography Open Database"}, "values": {"bulk_modulus_in_GPa": 109, "shear_modulus_in_GPa": 69, "Young's_modulus_in_GPa": 171}, "notes_on_the_results": {"notes": ["The DFT code strained the relaxed crystal in PBE0. Its stresses are corrected for a coarse k-mesh by runs of r²SCAN. r²SCAN has next to no gap there, so a second coarse mesh checks that correction. With unscreened exchange a metal's shear constants may be further off.", "Elastic constants in GPa (atoms relaxed under strains of about 2%, x along a and y in the plane of a and b): C₁₁ = 210, C₁₂ = 54.3, C₁₃ = 63.8, C₃₃ = 197, C₄₄ = 64.8, C₆₆ = 72.6.", "A polycrystal, by Hill's mean: bulk modulus 109 GPa, shear modulus 69.3 GPa, Young's modulus 171 GPa, Poisson's ratio 0.24.", "With 243 k-points on the coarse mesh in place of 147, the bulk and shear moduli are 109 and 63.8 GPa, and single strains' stiffnesses move by up to 13%.", "Held at PBE0's lattice and not its own, and with its atoms relaxed, r²SCAN gives a bulk modulus of 111 GPa and a shear modulus of 62.4 GPa."], "on_the_method": {"caveats": ["With 243 k-points on the coarse mesh in place of 147, the bulk and shear moduli are 109 and 63.8 GPa, and single strains' stiffnesses move by up to 13%."]}}, "run_times": {"this_calculation": ["r²SCAN relaxation in a fixed cell for the elastic constants, 5 runs (5 atoms, 16×16×16 k-mesh): from 56 s (4 steps) to 4.4 min (5 steps) on 16 vCPUs, summing to 12 min.", "PBE0 relaxation in a fixed cell for the elastic constants, 4 runs (5 atoms, 147 k-points): from 2.1 min (5 steps) to 4.5 min (7 steps) on 16 vCPUs, summing to 15 min.", "r²SCAN single point for the elastic constants, 8 runs (5 atoms): from 8 s (147 k-points) to 11 s (243 k-points) on 4 vCPUs (AMD EPYC), summing to 72 s.", "r²SCAN single point for the elastic constants, 4 runs (5 atoms, 16×16×16 k-mesh): 23 to 63 s each on 16 vCPUs, summing to 2.4 min.", "PBE0 single point for the elastic constants, 4 runs (5 atoms, 243 k-points): 58 s to 3.7 min each on 16 vCPUs (AMD EPYC), summing to 7.5 min.", "Together these used 9.9 vCPU-hours."]}}